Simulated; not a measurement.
{"formula": "MgS", "space_group": "Fm-3m", "property": "relaxed structure and ground state", "method": {"name": "rVV10", "program": "VASP 6.6.1", "in_general": "The crystal is relaxed with density functional theory in VASP, a plane-wave PAW code, using rVV10, a nonlocal van der Waals functional, with spin. DFT starts from a learned potential's guess (PET-MAD or PET-OMat) where that lies near the starting structure, and from the starting structure too where the guess goes far. A few collinear magnetic orders are tried wherever a moment survives, and the relaxation keeps the starting symmetry unless such an order lowers it. All this is at 0 K, for perfectly ordered crystals, without zero-point energy, spin–orbit coupling or a Hubbard U. VASP gives the energies, forces and stresses, and our own optimiser moves the atoms and the cell, with the stress corrected for the finite cutoff."}, "values": {"volume_Å3_per_atom": 17.99, "density_g_per_cm3": 2.6, "formation_energy_eV_per_atom": -1.533, "band_gap_eV": 2.69, "least_direct_gap_eV": 3.53, "magnetic_order": "none"}, "structure": {"cell": {"a": 5.241}, "sites": [["Mg", "4a", 0, 0, 0], ["S", "4b", 0.5, 0.5, 0.5]], "relaxed_in": "rVV10", "starting_structure": "a measured one from the Crystallography Open Database", "before_relaxation": {"space_group": "Fm-3m", "cell": {"a": 5.203}, "sites": [["Mg", "4a", 0, 0, 0], ["S", "4b", 0.5, 0.5, 0.5]]}}, "measured": ["Measured at an unlisted temperature: a = 5.203 Å (Wyckoff, Crystal Structures, volume 1, 1963; COD 9008672). The relaxed volume is 2.2% larger."], "notes_on_the_results": {"notes": ["Relaxed MgS: space group Fm-3m, 2 atoms in the primitive cell, 17.99 Å³ per atom, 2.60 g/cm³", "Neighbours: Mg has 6 S at 2.62 Å [MgS₆ octahedron]. S has 6 Mg at 2.62 Å. The shortest Mg–Mg distance is 3.71 Å.", "Formation energy: −1.533 eV per atom, from hcp Mg (space group P6_3/mmc) and orthorhombic S₈ (space group Fddd).", "Magnetism: no moments survive from a start with parallel spins.", "Band gap (rVV10): 2.69 eV, indirect, from Γ to X. The least direct gap is 3.53 eV, at Γ."]}, "run_times": {"this_calculation": ["VASP, rVV10 single point, 2 runs (2 atoms): 7 s (5×5×5 k-mesh, spin-polarised, light settings) and 9 s (8×8×8 k-mesh) on 16 vCPUs (Intel Xeon).", "The learned potential PET-OMat, finite-difference Hessian to precondition DFT's relaxation (2 atoms): 15 s on 4 vCPUs (AMD EPYC).", "VASP, rVV10 relaxation (2 atoms, 5×5×5 k-mesh, 3 steps): 30 s on 16 vCPUs (AMD EPYC).", "VASP, rVV10 single point with band energies (2 atoms, 6×6×6 k-mesh, bands at 119 k-points): 23 s on 16 vCPUs (AMD EPYC).", "Together these used 19 vCPU-minutes."]}}